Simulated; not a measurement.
{"formula": "CsCaI2Cl", "space_group": "P4/mmm", "property": "relaxed structure and formation energy", "method": {"name": "r²SCAN+rVV10", "program": "our DFT code"}, "notes": ["A learned potential took the relaxation's first steps, and DFT finished it. No distortion of lower symmetry was looked for, except any that an order of spins or orbitals brings, so the crystal may be unstable against one.", "The values with spin–orbit coupling rest on a further run, with no atom moved. All the others leave it out. In our tests on six compounds, our DFT code and VASP differed by 0.01 eV per atom on average in the coupling's effect on the formation energy.", "The hull is built from a list of measured and predicted phases of these elements, in the same method. Most of those were relaxed by a learned potential and then loosely by DFT, which in a few left the potential's cell as it was.", "The formation energy is relative to bcc Cs, fcc Ca, solid I₂ and Cl₂ molecules.", "Our list of phases has no other structure of this formula, so none was compared.", "The gap of a halide in r²SCAN+rVV10 is typically 25 to 35% too narrow, by our tests.", "With spin–orbit coupling a gap in r²SCAN+rVV10 is usually too narrow, so it needn't be nearer the real one than the gap without."], "structure": {"cell": {"a": 6.184, "c": 5.299}, "sites": [["Cs", "1a", 0, 0, 0], ["Ca", "1d", 0.5, 0.5, 0.5], ["I", "2e", 0, 0.5, 0.5], ["Cl", "1c", 0.5, 0.5, 0]], "relaxed_in": "r²SCAN+rVV10", "before_relaxation": {"source": "a calculated one, made by putting other elements into a structure from the Materials Project or the Crystallography Open Database and relaxing it with the learned potential PET-OMat", "space_group": "I4/mcm", "cell": {"a": 8.912, "c": 10.803}, "sites": [["Cs", "4b", 0, 0.5, 0.25], ["Ca", "4c", 0, 0, 0], ["I", "8h", 0.2437, 0.7437, 0], ["Cl", "4a", 0, 0, 0.25]]}}, "values": {"formation_energy_eV_per_atom": -2.113, "energy_above_hull_meV_per_atom": 28, "cohesive_energy_eV_per_atom": 3.55, "band_gap_eV": 4.32, "gap_is_direct": false, "least_direct_gap_eV": 4.6, "density_g_per_cm3": 3.79, "volume_Å3_per_atom": 40.53, "magnetic_order": "none", "formation_energy_with_spin_orbit_eV_per_atom": -2.101, "band_gap_with_spin_orbit_eV": 4.15, "least_direct_gap_with_spin_orbit_eV": 4.28, "dimensions_of_bonding": 3, "is_polar": false, "nearest_neighbours_Å": {"Ca–Cl": 2.65, "Ca–I": 3.09, "Cs–I": 4.07}, "neighbours": {"Cs": "8 I at 4.07 Å [CsI₈ cube]", "Ca": "2 Cl at 2.65 Å (180° apart) and 4 I at 3.09 Å [CaCl₂I₄ octahedron]", "I": "2 Ca at 3.09 Å (180° apart) and 4 Cs at 4.07 Å", "Cl": "2 Ca at 2.65 Å (180° apart)"}, "shortest_distances_of_other_pairs_Å": {"Cs–Cl": 4.37}, "lowest_mixture_of_other_formulas": [{"formula": "CsCaI3", "space_group": "Pnma", "share_of_atoms": 0.5, "formation_energy_eV_per_atom": -1.859, "structure_is_from": "the Materials Project"}, {"formula": "Cs2CaI2Cl2", "space_group": "I4/mmm", "share_of_atoms": 0.35, "formation_energy_eV_per_atom": -2.257, "structure_is_from": "Alexandria"}, {"formula": "CaCl2", "space_group": "Pbca", "share_of_atoms": 0.15, "formation_energy_eV_per_atom": -2.808, "structure_is_by_analogy": true}], "energy_above_that_mixture_meV_per_atom": 28}, "notes_on_the_results": {"notes": ["The crystal's relaxation began in space group I4/mcm with 10 atoms in the primitive cell, and ended within 0.03 Å of the higher symmetry of space group P4/mmm.", "Through its 4 I and 2 Cl, Ca shares corners with 6 Ca (Ca–Cl/I–Ca 180°). That count leaves out Cs.", "The CaCl₂ in the mixture lies 10 meV per atom below a measured form, which is in space group Pnnm (COD 1011280).", "No moments survive from a start with parallel spins.", "The band gap is indirect, from A to Γ. The least direct gap lies at Γ."], "on_the_method": {"known_error": "On compounds with a large volume per atom in our tests, it missed measured formation enthalpies by 0.06 eV per atom and volumes by 1.7% on average. Its competing phases and elements may have used any of our builds. Put on one zero, their energies agreed within 0.13 meV per atom in nine of ten, but about one magnetic run in fifty ended in another state."}}, "run_times": {"relaxation_and_ground_state": ["Our DFT code, r²SCAN+rVV10 single point, 3 runs: from 7 s (5 atoms, 36 k-points) to 14 s (10 atoms, 3×3×3 k-mesh, spin-polarised) on 4 vCPUs (Intel Xeon), summing to 33 s.", "Our DFT code, r²SCAN+rVV10 relaxation, 4 runs: from 7 s (5 atoms, 48 k-points, 2 steps) to 17 s (10 atoms, 5×5×5 k-mesh, 2 steps) on 4 vCPUs (Intel Xeon 6975P-C), summing to 48 s.", "Our DFT code, r²SCAN+rVV10 single point with band energies, 2 runs (5 atoms, 48 k-points): 3 s (bands at 6 k-points) and 8 s (bands at 55 k-points) on 4 vCPUs (AMD EPYC).", "Our DFT code, r²SCAN+rVV10+SOC single point with band energies, 2 runs (5 atoms, 36 k-points): 8 s (bands at 12 k-points) and 24 s (with a search for the band edges over many further k-points) on 4 vCPUs.", "Together these used 8.3 vCPU-minutes."]}}